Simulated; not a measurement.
{"formula": "LiBa2Cu3O6", "space_group": "Fmmm", "property": "magnetic ordering temperature, exchange couplings and magnons", "method": {"name": "r²SCAN fit to collinear orders' energies, with a classical Monte Carlo", "program": "The DFT code and UppASD 6.0.2", "known_error": "Our tests had too few crystals with such spins to give its error."}, "notes": ["The couplings are from the energies of collinear orders, with the relaxed crystal held. 14 runs were made, in cells of up to 48 atoms. The k-meshes have 30 to 64 points.", "The magnons are from linear spin-wave theory without anisotropy.", "This fit gave KCuF₃ five times its measured temperature, so with spins on Cu its temperatures may be far too high.", "The Curie–Weiss temperature is much rougher than an ordering temperature, and can have the wrong sign where couplings compete.", "A coupling's neighbours are the number of such pairs that an atom of its first site has, on average.", "With the same couplings, quantum spins S would have mean-field and Curie–Weiss temperatures (S + 1)/S times as large as these classical ones.", "An element's sites are numbered as they come in the structure.", "The remaining notes are on the crystal's structure and ground state.", "r²SCAN can choose the wrong magnetic order, or give one to a crystal that really has none."], "caution": "The crystal's structure or ground state is in some doubt; see the notes after the results.", "values": {"neel_temperature_K": 19, "mean_field_temperature_K": 76, "curie_weiss_temperature_K": 47, "model_keeps_the_order": true, "magnon_bandwidth_meV": 71, "fastest_magnon_speed_km_per_s": 3.7, "mean_spins_with_what_they_induce_μB": {"Cu2": 1.0}, "chief_couplings": [{"pair": "Cu2–Cu2", "distance_Å": 2.58, "neighbours": 1, "spins": "parallel", "J_meV": 15.9}, {"pair": "Cu2–Cu2", "distance_Å": 3.12, "neighbours": 1, "spins": "opposed", "J_meV": -1.0}, {"pair": "Cu2–Cu2", "distance_Å": 4.28, "neighbours": 1, "spins": "opposed", "J_meV": -1.5}, {"pair": "Cu2–Cu2", "distance_Å": 4.94, "neighbours": 2, "spins": "opposed", "J_meV": -0.05}, {"pair": "Cu2–Cu2", "distance_Å": 5.93, "neighbours": 2, "spins": "opposed", "J_meV": -0.6}]}, "structure": {"cell": {"a": 8.256, "b": 11.451, "c": 13.998}, "sites": [["Li", "8i", 0, 0, 0.1662], ["Ba", "8f", 0.25, 0.25, 0.25], ["Ba", "8h", 0, 0.2696, 0], ["Cu", "8g", 0.1802, 0, 0], ["Cu", "16n", 0.1565, 0, 0.347], ["O", "16m", 0, 0.114, 0.3074], ["O", "32p", 0.1902, 0.1091, 0.0954]], "relaxed_in": "r²SCAN", "starting_structure": "a measured one from the Crystallography Open Database"}, "ground_state": {"method": "r²SCAN", "program": "dft", "energy_above_hull_meV_per_atom": 0, "magnetic_order": "antiferromagnetic"}, "notes_on_the_results": {"notes": ["They are fitted to E = −Σ J e·e over pairs of unit vectors, so a positive J favours parallel spins. There are 7 couplings, out to 5.9 Å, which take in those of longer bonds. Of the couplings, 2 are too small to tell from none, and taken as none. The fit misses the energies by 0.08 meV per spin, where those energies span 20 meV per spin.", "All of one atom's couplings add up to: Cu2 +19.7 meV. In such a sum each counts as positive where it favours this order. In the model, parallel spins lie 3.8 meV per spin above this order, with the structure held.", "In the model this order is stable against every small turn, so no spiral, canting or other order lies lower.", "The remaining notes are on the crystal's structure and ground state.", "Without a U, the gap in r²SCAN of a compound with moments on an open d shell can be several times too narrow."]}, "run_times": {"this_property": ["r²SCAN single point, 14 runs (spin-polarised): from 13 s (24 atoms, 4×4×4 k-mesh) to 39 s (48 atoms, 30 k-points) on 16 vCPUs (AMD EPYC), summing to 6.2 min.", "UppASD, classical Heisenberg Monte Carlo temperature scan with the model's ground state and spin waves (8 spins and 28 couplings per cell, supercells of some thousands of spins): 23 s on 16 vCPUs (AMD EPYC).", "Together these used 1.8 vCPU-hours."]}}